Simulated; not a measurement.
{"guest": "As", "face": "IrAl(110)", "about": "As in place of Al, from the face inwards. That bears on whether it gathers at the face of a growing film of IrAl, or is buried in it. The face was cut from the crystal with a = 3.01 Å, with Al and Ir outermost.", "method": "Plane-wave PAW DFT in VASP 6.6.1, with its usual datasets at 450 eV. rev-vdW-DF2 made the structures, from the proposals of the learned potential PET-MAD. RPBE, BEEF-vdW and r²SCAN+rVV10 are single points on those, with all lengths scaled to each one's own lattice. The face is an ideal one, in a small cell with no other defect, and energies are electronic unless they say otherwise. The slab is Al24Ir24, 10.8 Å thick with its lowest 16 atoms held, in a cell of 0.51 nm² by 24.1 Å. Its k-mesh is 3×3 for structures and 5×5 for energies, which are extrapolated from a Gaussian smearing of 0.2 eV, and have a dipole correction. The slab's runs have no spin, and each state was tested for a magnet from one start in rev-vdW-DF2. Against rev-vdW-DF2's, lengths are +0.8% in RPBE, +0.5% in BEEF-vdW, -0.5% in r²SCAN+rVV10. The guest is counted from AsH3 less 3/2 H2, in the gas, and the atom that it replaces from solid Al, which needn't be in equilibrium with this compound.", "search": "One Al atom was replaced in each of 3 of its planes. At each site, PET-MAD relaxed 32 starts up to 1.5 Å off the site, and DFT the lowest one or two that stayed within 2.4 Å of it and left the other atoms on theirs. Any structure in which whole planes of the film had slid was set aside, even if lower, since these values are for the unfaulted film. The guest may be lower between the atoms, on top of the face, or where a neighbour has filled the site, none of which is sought here, and nor is any barrier.", "known_errors": ["Our check against measurements, mostly quoted ones, had only lone atoms in pure metals, with no halogen and only two on a lattice site. It added the interstitials' zero-point energies. For the deepest H's energy against the enthalpy of solution in the bulk, in 14 cases (H), rev-vdW-DF2 was off by a mean 0.11 eV (24% of their mean size), and by 21% in the changes between them, which met our mark. The first figure is 42% in RPBE, 52% in BEEF-vdW and 23% in r²SCAN+rVV10. For the face's state against the deepest, beside the enthalpy of segregation, in 15 cases (C, S, Si and H), rev-vdW-DF2 was off by a mean 0.29 eV (23% of their mean size), and by 56% in the changes between them, which missed our mark. The first figure is 25% in RPBE, 25% in BEEF-vdW and 30% in r²SCAN+rVV10. Those on a lattice site were off by 0.70 eV (50%) and 0.75 eV (79%), against measurements that we had marked beforehand as weak.", "In random samples, the differences between a case's states and tops moved by a mean 0.01 eV (1% of their mean size) and at most 0.10 eV, in 174 cases, with two more k-points each way in rev-vdW-DF2. Lone atoms' formation energies then moved by a mean 0.01 eV (1% of their mean size) and at most 0.14 eV, in 171 cases. The Bader charges' grid wasn't tested.", "Our DFT code, a second code with its own datasets, differed on the energies between states and tops by a mean 0.02 eV (1% of their mean size) and at most 0.14 eV, in 122 cases, and in r²SCAN+rVV10 by a mean 0.02 eV (1% of their mean size) and at most 0.15 eV, in 122 cases. It didn't repeat the formation energies.", "On lattice sites, a larger slab moved those differences in rev-vdW-DF2 by a mean 0.11 eV (13% of their mean size) and at most 0.53 eV, in 18 cases, and the formation energies by a mean 0.09 eV (5% of their mean size) and at most 0.59 eV, in 20 cases.", "Between the atoms, a larger slab moved those differences in rev-vdW-DF2 by a mean 0.08 eV (4% of their mean size) and at most 0.37 eV, in 9 cases, and the formation energies by a mean 0.05 eV (4% of their mean size) and at most 0.20 eV, in 9 cases.", "With three times the starts, on the same potential, 1 of 119 states and 1 of 15 tops were new or over 0.05 eV lower."], "sites": [{"site_under_the_outermost_atoms_Å": 0.0, "the_guest_lies": "in the site", "formation_energy_eV": {"rev-vdW-DF2": 0.02, "RPBE": 0.44, "BEEF-vdW": 0.09, "r²SCAN+rVV10": 0.22, "range": "0.42 eV, 218% of their mean size", "signs": "too near zero to tell"}, "energy_over_that_at_4.4_Å_eV": {"rev-vdW-DF2": -2.59, "RPBE": -2.61, "BEEF-vdW": -2.66, "r²SCAN+rVV10": -2.95, "range": "0.36 eV, 13% of their mean size", "signs": "agree"}, "in_rev-vdW-DF2": {"move_off_the_site_Å": 0.49, "height_over_the_clean_face's_outermost_atoms_Å": 0.49, "nearest_neighbours_Å": {"Ir": [2.62, 2.62, 2.62, 2.62], "Al": [3.15, 3.15]}, "bader_charge_e": 0.13, "largest_move_of_a_film_atom_Å": 0.11, "it_and_its_neighbours_Å": "As 0.00 0.00 0.49; Ir 0.02 2.51 -0.24; Ir 2.36 0.85 -0.24; Ir -0.02 -2.51 -0.24; Ir -2.36 -0.86 -0.24; Al -2.53 1.79 -0.06; Al 2.53 -1.79 -0.06"}}, {"site_under_the_outermost_atoms_Å": 2.2, "the_guest_lies": "in the site", "formation_energy_eV": {"rev-vdW-DF2": 1.85, "RPBE": 2.32, "BEEF-vdW": 2.01, "r²SCAN+rVV10": 2.3, "range": "0.47 eV, 22% of their mean size", "signs": "agree"}, "energy_over_that_at_4.4_Å_eV": {"rev-vdW-DF2": -0.76, "RPBE": -0.73, "BEEF-vdW": -0.73, "r²SCAN+rVV10": -0.87, "range": "0.14 eV, 18% of their mean size", "signs": "agree"}, "in_rev-vdW-DF2": {"move_off_the_site_Å": 0.14, "height_over_the_clean_face's_outermost_atoms_Å": -2.11, "nearest_neighbours_Å": {"Ir": [2.44, 2.44, 2.59, 2.59, 2.59, 2.59, 2.77, 2.77]}, "bader_charge_e": 0.38, "largest_move_of_a_film_atom_Å": 0.17, "it_and_its_neighbours_Å": "As 0.00 0.00 -2.11; Ir -1.25 0.88 -0.21; Ir 1.25 -0.88 -0.21; Ir -0.01 2.58 -2.34; Ir 2.43 0.85 -2.34; Ir -2.43 -0.85 -2.34; Ir 0.01 -2.58 -2.34; Ir 1.23 -0.87 -4.43; Ir -1.23 0.87 -4.43"}}, {"site_under_the_outermost_atoms_Å": 4.4, "the_guest_lies": "in the site", "formation_energy_eV": {"rev-vdW-DF2": 2.61, "RPBE": 3.05, "BEEF-vdW": 2.75, "r²SCAN+rVV10": 3.17, "range": "0.56 eV, 19% of their mean size", "signs": "agree"}, "in_rev-vdW-DF2": {"move_off_the_site_Å": 0.05, "height_over_the_clean_face's_outermost_atoms_Å": -4.34, "nearest_neighbours_Å": {"Ir": [2.51, 2.51, 2.61, 2.61, 2.61, 2.61, 2.64, 2.64], "Al": [3.05, 3.05]}, "bader_charge_e": 0.37, "largest_move_of_a_film_atom_Å": 0.09, "it_and_its_neighbours_Å": "As 0.00 0.00 -4.34; Ir -1.23 0.87 -2.33; Ir 1.23 -0.87 -2.33; Ir 2.46 0.87 -4.41; Ir 0.00 2.60 -4.41; Ir 0.00 -2.60 -4.41; Ir -2.46 -0.87 -4.41; Ir 1.23 -0.87 -6.52; Ir -1.23 0.87 -6.52; Al 2.49 -1.76 -4.37; Al -2.49 1.76 -4.37"}}], "run_times": ["rev-vdW-DF2 single points on a crystal at several volumes in VASP, 2 runs (1 to 2 atoms): 364 to 395 s each on 16 vCPUs (AMD EPYC).", "RPBE single points on a crystal at several volumes in VASP, 2 runs (1 to 2 atoms): 19 to 24 s each on 16 vCPUs (AMD EPYC).", "BEEF-vdW single points on a crystal at several volumes in VASP, 2 runs (1 to 2 atoms): 347 to 438 s each on 16 vCPUs (AMD EPYC).", "r²SCAN+rVV10 single points on a crystal at several volumes in VASP, 2 runs (1 to 2 atoms): 100 to 107 s each on 16 vCPUs (AMD EPYC).", "a search with the learned potential PET-MAD, 4 runs (48 atoms): 35 to 56 s each on 16 vCPUs (AMD EPYC, Intel Xeon).", "rev-vdW-DF2 relaxation of a slab in VASP, with the learned potential PET-MAD choosing the steps, 5 runs (48 atoms): 314 to 588 s each on 16 vCPUs (AMD EPYC, Intel Xeon).", "rev-vdW-DF2 single point on a slab in VASP, with Bader's charges by critic2, 4 runs (48 atoms): 299 to 455 s each on 16 vCPUs (AMD EPYC, Intel Xeon).", "RPBE, BEEF-vdW and r²SCAN+rVV10 single points on a slab in VASP, 4 runs (48 atoms): 1,540 to 1,746 s each on 16 vCPUs (AMD EPYC).", "rev-vdW-DF2 test for spin in VASP, 4 runs (48 atoms): 461 to 741 s each on 16 vCPUs (AMD EPYC).", "rev-vdW-DF2 relaxation of a molecule, and its single points in four functionals, in VASP, 2 runs (2 to 4 atoms): 132 to 254 s each on 16 vCPUs (AMD EPYC)."]}